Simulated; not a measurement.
{"formula": "Sr6Bi2PI3", "space_group": "C2/m", "property": "Bader charges", "method": {"name": "r²SCAN+rVV10, with Bader's analysis of the density", "program": "our DFT code", "known_error": "In our tests on over 100 crystals, our DFT code's and VASP's mean charges of an element differed by 0.01 e in the median, and by about 0.3 e at most, in perchlorates, where our DFT code's match a calculation with all the electrons."}, "notes": ["A Bader charge is not an oxidation state: in a salt it's usually smaller, and in an alloy it also counts how the atoms share the space.", "Our own script averages the atoms' charges, and gives any maximum of the density on a bond between two like atoms of a non-metal or metalloid to those atoms.", "The values leave out spin–orbit coupling.", "The remaining notes are on the crystal's structure and ground state.", "Without spin–orbit coupling, the gap in r²SCAN+rVV10 of a compound of Pb, Bi or Po can be far wider than the real one, as it is in PbTe and Bi₂Te₃.", "With spin–orbit coupling a gap in r²SCAN+rVV10 is usually too narrow, so it needn't be nearer the real one than the gap without."], "structure": {"cell": {"a": 8.249, "b": 14.29, "c": 8.267, "beta": 109.4}, "sites": [["Sr", "4i", 0.2438, 0, 0.7928], ["Sr", "8j", 0.2256, 0.1563, 0.2081], ["Bi", "4g", 0, 0.3331, 0], ["P", "2a", 0, 0, 0], ["I", "2d", 0, 0.5, 0.5], ["I", "4h", 0, 0.166, 0.5]], "relaxed_in": "r²SCAN+rVV10", "starting_structure": "a calculated one from the Alexandria database"}, "values": {"mean_charges_e": {"Sr": 1.44, "Bi": -1.96, "P": -2.07, "I": -0.88}, "mean_basin_volumes_Å3": {"Sr": 21.8, "Bi": 58.8, "P": 45.2, "I": 55.3}}, "ground_state": {"method": "r²SCAN+rVV10", "program": "our DFT code", "energy_above_hull_meV_per_atom": 18, "magnetic_order": "none"}, "run_times": {"this_property": ["Our DFT code, r²SCAN+rVV10 single point with Bader charges (12 atoms, 100 k-points): 24 s on 16 vCPUs (Intel Xeon)."]}}